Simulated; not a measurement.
{"material": "amorphous Ta₅₆Ti₃₇Sc₇ oxide", "nominal_atomic_percent": {"O": 69.18, "Sc": 2.16, "Ta": 17.26, "Ti": 11.4}, "how_its_cells_were_made": "The learned potential PET-MAD-S 1.6 cooled 6 melts of about 103 atoms (starting temperature 4000 to 4500 K) at 87 to 98 K/ps, with its pressure corrected to DFT's, to 45% of their starting temperature, and then to 300 K in a few ps. VASP, in r²SCAN+rVV10 without spin, then relaxed each glass's atoms and volume at 0 K. Springs kept the hot anions from pairing. So fast a quench leaves more disorder than a real glass has, and the composition may really crystallise or unmix.", "cell": "Number 6 of 6. One cell's values scatter about the glass's.", "atoms_in_the_cell": {"O": 70, "Sc": 2, "Ta": 18, "Ti": 11}, "structure": {"method": "A learned potential's quench, last relaxed in r²SCAN+rVV10 by our DFT code.", "cubic_cell_side_angstrom": 10.845, "positions_angstrom": {"O": [[2.35, 0.01, 4.12], [1.19, 3.71, 8.18], [3.02, 7.06, 8.06], [2.59, 0.16, 1.22], [8.24, 9.78, 4.91], [9.29, 3.09, 7.79], [7.87, 4.5, 3.77], [6.54, 5.66, 7.12], [5.82, 3.86, 5.42], [5.7, 6.34, 9.3], [10.72, 0.3, 5.15], [10.46, 5.79, 1.1], [6.31, 0.02, 7.32], [0.03, 1.2, 8.01], [10.31, 3.49, 2.21], [2.54, 2.04, 9.86], [1.08, 5.79, 6.84], [8.15, 6.91, 10.82], [4.41, 4.54, 3.1], [5.48, 2.51, 8.12], [1.79, 3.99, 0.74], [10.1, 2.25, 0.07], [2.53, 4.0, 4.6], [10.5, 5.67, 3.68], [2.11, 10.7, 8.23], [5.01, 8.73, 8.53], [9.28, 10.43, 7.25], [6.02, 8.42, 6.14], [2.03, 5.9, 2.51], [5.11, 0.04, 1.73], [0.39, 10.58, 10.29], [7.89, 2.96, 0.81], [7.95, 1.62, 5.97], [1.07, 8.56, 7.77], [9.1, 4.86, 5.89], [6.78, 10.21, 10.21], [5.64, 1.94, 10.73], [7.05, 4.11, 9.45], [5.53, 6.34, 4.71], [8.02, 7.02, 4.84], [4.14, 1.78, 4.3], [9.56, 6.3, 8.1], [10.13, 8.4, 3.25], [8.98, 2.05, 3.56], [3.33, 8.88, 6.39], [1.62, 8.74, 2.52], [2.46, 1.93, 6.53], [6.33, 2.42, 2.92], [9.79, 8.73, 9.31], [7.93, 1.39, 9.14], [7.73, 8.4, 7.9], [10.79, 0.1, 2.3], [5.58, 8.25, 0.66], [7.34, 8.66, 2.35], [1.76, 2.41, 2.97], [3.91, 4.54, 9.47], [8.07, 0.29, 1.52], [3.98, 2.84, 1.37], [3.15, 6.62, 5.23], [9.9, 4.51, 9.74], [6.05, 5.13, 1.2], [5.81, 10.82, 4.45], [0.17, 8.05, 0.7], [10.63, 2.94, 5.44], [2.55, 8.81, 10.27], [4.23, 8.9, 3.63], [0.93, 8.44, 5.11], [3.92, 4.72, 7.0], [4.3, 0.11, 9.58], [1.19, 5.99, 9.71]], "Sc": [[6.27, 1.91, 4.83], [10.04, 6.85, 10.06]], "Ta": [[6.04, 3.23, 1.36], [0.46, 6.93, 2.41], [1.38, 9.56, 0.67], [2.67, 4.0, 2.49], [6.38, 6.68, 0.18], [10.27, 4.8, 7.46], [10.79, 9.95, 8.48], [9.71, 1.5, 6.4], [4.23, 4.89, 5.02], [3.71, 1.26, 0.2], [3.18, 9.06, 8.43], [8.58, 3.03, 9.74], [0.68, 9.95, 3.92], [6.12, 0.71, 9.05], [9.44, 1.45, 1.85], [9.65, 3.98, 4.03], [2.38, 5.28, 8.54], [5.44, 4.36, 8.3]], "Ti": [[6.24, 7.51, 7.79], [8.37, 8.43, 3.77], [4.49, 8.0, 5.11], [1.78, 1.78, 8.16], [4.38, 10.74, 3.48], [2.42, 1.95, 4.68], [6.57, 9.88, 1.15], [0.05, 4.06, 0.52], [7.55, 9.72, 6.6], [1.81, 7.49, 6.34], [7.26, 5.47, 5.27]]}}, "density": {"method": "The volume that VASP's r²SCAN+rVV10 gave after the learned potential's quench.", "known_error": "It was 4% from the measured density (root mean square) in 45 oxide glasses and dense films.", "g_per_cm3": 6.5}, "thermal_conductivity": {"method": "Calculated by the harmonic theory of Allen and Feldman, in r²SCAN+rVV10 without spin, by our plane-wave PAW DFT code. That relaxed the cell's atoms again at its volume, to 0.003 eV/Å, and found its force constants by perturbation theory, at 500 eV and Γ. They were interpolated to 4×4×4 wavevectors, with the long-ranged forces of the Born charges. A mode's diffusivity sums its couplings to the others by the heat flux, and we gave that sum's delta function a Gaussian's standard deviation of 1.2 meV, which is four spacings of the lower half of the modes. The modes have Bose–Einstein statistics, and the structure is frozen at every temperature. Anharmonicity, the long free paths of sound waves, any electrons' heat and a film's interfaces are left out.", "known_error": "It usually reads low, and it failed its check on films. For about 55 bulk oxide glasses at room temperature, it gave a median 0.8 of the measured value, and 0.65 to 1.1 for eight in ten. About a quarter of those were measured as diffusivities, which we multiplied by our own heat capacities. For 19 oxide and nitride films the median was 0.8 too, but that range was 0.5 to 1.6, and it predicted the changes between one laboratory's films no better than assuming none. In–Zn and In–Ga–Zn oxides read 0.45 to 0.75, and no oxide of Hf or Zr could be checked. Other temperatures are nearly unchecked, and the cold values can be much lower still, as Si₃N₄'s was at 100 K.", "at_300_k_w_per_m_k": 0.823, "along_x_y_and_z_at_300_k_w_per_m_k": [0.759, 0.922, 0.788], "by_temperature_w_per_m_k": {"100 K": 0.39, "150 K": 0.55, "200 K": 0.669, "250 K": 0.757, "300 K": 0.823, "400 K": 0.909, "500 K": 0.96, "600 K": 0.991}}, "dielectric_response": {"method": "Perturbation theory in r²SCAN+rVV10 by our DFT code, on a shifted 2×2×2 mesh, with the ions' part from the harmonic modes at Γ. One soft mode can dominate that part in a cell.", "known_error": "These weren't themselves checked against measurements. In 356 oxide cells both constants were a median 2% above those of a method in VASP, whose static constant erred by about 25% against measured oxides. That one was 1.6 to 1.8 times too high for five of nine films with much La or Zr, and only 0.4 to 0.6 of the four highest measured constants, those of Nb₂O₅, SrTa₂O₆, LaLuO₃ and a bismuth borate.", "electronic_dielectric_constant": 4.73, "static_dielectric_constant": 23.3, "mean_born_charges_e": {"O": -2.51, "Sc": 4.52, "Ta": 6.16, "Ti": 5.07}}, "run_times": ["r²SCAN+rVV10 relaxation, perturbation theory with a field and Allen–Feldman sums in our DFT code (101 atoms): 558 s on 16 vCPUs (AMD EPYC)."]}